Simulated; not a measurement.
{"formula": "Cu2In2Se3S", "space_group": "C2", "property": "point defect", "of": {"defect": "In vacancy"}, "method": {"name": "r²SCAN supercell at one k-point, searched from several starting structures in PBEsol, corrected for its size, and set against HSE06's band edges", "program": "VASP 6.6.1, with our DFT code for the band edges and the permittivity, and pydefect 0.10.1 for the correction", "known_error": "This sort of defect wasn't checked systematically, but donors' levels deeper than 0.1 eV were 0.4 eV from measured ones on average, and anion vacancies' 0.6 eV; formation energies were 0.5 eV off for Schottky and Frenkel pairs, nearly all in halides, and a like calculation of neutral oxygen vacancies was 0.8 eV off."}, "notes": ["Charges from +1 to −3 were calculated, in a supercell of 48 atoms whose images lie 10.7 Å apart. There, at one mean-value k-point, away from Γ, VASP relaxed 35 defect structures with PBEsol, and then, with r²SCAN, the best at each charge that the defect held. A relaxation stops, often at its first step in the second functional, once it is predicted to gain under 4 meV more in the first or 8 meV in the second, and that gain is counted. One that runs out of steps may have up to 50 meV left. The size correction (after Kumagai and Oba) uses a static permittivity of 12.3 to 13.2 by axis, from our DFT code's perturbation theory with r²SCAN. That functional gives this crystal a direct gap of only 0.15 eV, so the permittivity is a rough one, from a coarse k-mesh that avoids the points of high symmetry.", "The remaining notes are on the crystal's structure and ground state.", "r²SCAN puts Cu's and Ag's filled d levels too high, so such a compound's gap is typically 0.6 to 1.1 eV too narrow, and can close."], "caution": "Some of these results are doubtful; see the notes after them.", "values": {"host_band_gap_eV": 0.88, "stable_charges": [0, -1, -3], "further_charges_may_be_stable": true, "transition_levels": [{"charges": "0/-1", "above_valence_band_eV": 0.14, "below_conduction_band_eV": 0.74, "kind": "probably a shallow acceptor"}, {"charges": "-1/-3", "above_valence_band_eV": 0.69, "below_conduction_band_eV": 0.19}], "formation_energy_with_fermi_level_at_valence_band_top_eV": {"+1": 2.38, "0": 2.22, "-1": 2.37, "-2": 3.1, "-3": 3.75}, "formation_energy_with_fermi_level_in_mid_gap_eV": 1.93, "growth_for_these_energies": {"favours_the_defect": "most", "chemical_potentials_from_elements_at_0_K_eV": {"In": -1.75}, "in_equilibrium_with": ["elemental Se", "solid CuInS₂ from the Materials Project", "solid CuInSe₂ from the Materials Project", "solid Cu₂InS₃ from Alexandria"]}, "opposite_growth": {"chemical_potentials_from_elements_at_0_K_eV": {"In": -0.49}, "in_equilibrium_with": ["elemental Cu", "solid CuInSe₂ from the Materials Project", "solid InSe from the Materials Project"], "adds_to_formation_energy_eV": 1.26}, "unpaired_electrons": {"0": 1, "-1": 0, "-3": 0}}, "structure": {"cell": {"a": 12.878, "b": 5.727, "c": 5.736, "beta": 116.42}, "sites": [["Cu", "4c", 0.118, 0, 0.8516], ["In", "4c", 0.1237, 0.4808, 0.3776], ["Se", "2a", 0, 0.7674, 0], ["Se", "4c", 0.2502, 0.2362, 0.2175], ["S", "2b", 0, 0.215, 0.5]], "relaxed_in": "r²SCAN", "starting_structure": "a calculated one, made by putting other elements into a structure from the Materials Project or the Crystallography Open Database and relaxing it with the learned potential PET-OMat"}, "ground_state": {"method": "r²SCAN", "program": "our DFT code", "energy_above_hull_meV_per_atom": 2, "magnetic_order": "none"}, "notes_on_the_results": {"notes": ["Aligned by the mean electrostatic potential, HSE06's valence-band top lies 0.60 eV below r²SCAN's, and its conduction-band bottom 0.13 eV above r²SCAN's, whose gap is 0.15 eV with the supercell's settings. Unless it is said below, a deep level stays put while those edges move, so its depth changes by that edge's shift.", "The level (−1/−3) takes more than one electron at once, but there the charge −2 lies 0.05 eV higher, so near that a negative U isn't shown. No positive state was found to be stable in the gap (though the crossing (+1/0) lies only 0.15 eV inside the valence band). At a charge of 0 the hole has a wide orbital made of the band's own states, so that hole's energy is counted from the valence-band top, and moves with it from r²SCAN to HSE06.", "At a charge of −3, its nearest S (at first 2.52 Å away) moves about 0.05 Å inwards, and its 3 nearest Se (at first 2.61 Å away) move about 0.25 Å inwards. At a charge of −1, its nearest S (at first 2.52 Å away) moves about 0.1 Å inwards, and its 3 nearest Se (at first 2.61 Å away) move by 0.2 to 0.7 Å inwards, and two Se have formed a bond of 2.58 Å. At a charge of 0, with one unpaired electron and 59% of the atoms' spin on four Cu, one S and one Se, its nearest S (at first 2.52 Å away) moves by under 0.05 Å on average, and its 3 nearest Se (at first 2.61 Å away) move by 0.2 to 0.7 Å inwards, and two Se have formed a bond of 2.54 Å.", "At a charge of +1 it or the atoms near it can rearrange, but the best such structure that was found misses being stable by 0.15 eV where it comes nearest: one Se atom nearby moves 2.3 Å, into the empty site, and then has 1 S at 2.33 Å and 1 Se at 2.66 Å.", "These energies put the crystal 2 meV per atom above its competing phases of other formulas, which is within the functional's error, so it is taken as level with them, which narrows the chemical potentials' range or fixes them.", "The following capture's numbers are only for information, and aren't settled, since its level may in truth be shallow. At a charge of −3 the defect can capture a hole from the valence-band top, which frees 0.65 eV. The atoms then move, by 1.1 amu^½ Å in mass-weighted distance, and give 0.05 eV to phonons, so the emission peaks at 0.60 eV. Of that relaxation, 0.03 eV is the correction for the cell's size, mostly for the ions' polarisation beyond it. The motion and its forces are only those within the cell. They relax too little within the cell for the phonons' energy to be told from noise, but by a classical estimate the band is 0.12 eV wide at half its height at 300 K. As it came, that energy is 26 meV, for a Huang–Rhys factor of 1.9, which is only for information. The two states' parabolas cross 1.9 eV up, which is the classical barrier to capture without light. Any error in HSE06's gap passes into these energies. This capture is at the level (−2/−3), 0.65 eV above the valence-band top and 0.24 eV below the conduction-band bottom. That isn't among the levels above, since the state at a charge of −2 misses being stable by 0.05 eV where it comes nearest. In that state, with one unpaired electron, its nearest S (at first 2.52 Å away) moves about 0.05 Å inwards, and its 3 nearest Se (at first 2.61 Å away) move about 0.25 Å inwards.", "At a charge of −1 or above, the vacancy's holes can bond the anions around it in many ways. So further starting structures brought those anions together, or moved one towards the empty site. The most promising new structures, if any, were also relaxed in r²SCAN, and count where it finds them clearly lower. A still lower one isn't ruled out. That near the conduction-band bottom, and at so high a charge, (−1/−3) may not lie in the gap at all, given the error of the correction for the cell's size.", "With the Fermi level at the conduction-band bottom, Cu on In's site and a distant vacancy of Cu together cost 1.2 eV less, so there this vacancy may turn into such a pair.", "The level (0/−1) is probably shallow, since nearly all of its depth is the correction for the cell's size. The size correction reaches 2.2 eV, so the energy at a charge of −3 is less sure. Only the nearest neighbours are listed, so longer bonds may be left out."]}, "run_times": {"this_property": ["Our DFT code, r²SCAN single point (8 atoms, 48 k-points): 13 s on 4 vCPUs (AMD EPYC).", "Our DFT code, HSE06 single point, 2 runs (8 atoms, 75 k-points): 71 s to 1.7 min each on 16 vCPUs (AMD EPYC).", "Our DFT code, HSE06 single point with band energies (8 atoms, 75 k-points, bands at 5 k-points): 98 s on 16 vCPUs (AMD EPYC).", "Our DFT code, r²SCAN single point with band energies (8 atoms, 5×5×5 k-mesh, bands at 4 k-points): 17 s on 4 vCPUs (AMD EPYC).", "Our DFT code, r²SCAN DFPT permittivity and Born charges with their ground state (8 atoms, 50 k-points): 2.9 min on 16 vCPUs (AMD EPYC).", "Our DFT code, r²SCAN DFPT Γ-point phonons with their ground state (8 atoms, 50 k-points): 15 min on 16 vCPUs (AMD EPYC).", "pydefect, finite-size charge corrections, 40 runs: 2 to 3 s each on 4 vCPUs, summing to 86 s.", "Its runs, timed or not, include those on the perfect crystal, and any on an element, but not those behind its hull of competing phases."]}}